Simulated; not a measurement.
{"material": "amorphous Hf₀.₈Al₀.₂O₁.₉ on 3C-SiC", "family": "amorphous insulators on silicon, germanium and other cubic channels", "design": {"channel": "3C-SiC", "host": "Hf", "guest": "Al", "share": 0.2, "nitrogen": 0}, "what": "band alignment of amorphous Hf₀.₈Al₀.₂O₁.₉ and 3C-SiC(001), as the mean of 10 stacks", "method": "A stack is periodic, with two abrupt interfaces on 3C-SiC(001), and has no native oxide, interlayer, hydrogen or fixed charge. Both of the channel's faces end in Si. The insulator has just enough extra anions to take the electrons of the faces' cut bonds. The insulator was melted and quenched between the faces by the learned potential PET-MAD, with every mass set to 25 u, under restraints that keep the channel whole, its back bonds free of anions, the anions apart and the film unpolarised. Then r²SCAN relaxed it for up to about eight steps at one k-point, with the channel's inner planes held, and lined up the two sides by the potentials at their atoms. The insulator's edges are medians over 6 cells of the glass alone, which PET-MAD quenched and r²SCAN relaxed. They are from PBE0 with 1/ε∞ of exact exchange, in one snapshot of PET-MAD's zero-point and 300 K vibrations. The channel's edges are HSE06's at r²SCAN's lattice, with the valence edge raised as spin–orbit coupling raises r²SCAN's. The code is our DFT code, but for the channel's lattice and spin–orbit shift and the glass's ε∞, which are VASP's. The optical permittivity is from r²SCAN in VASP.", "check_against_measurements": {"summary": "This method failed its check, against internal photoemission from one group on 12 channels and photoemission from seven groups on silicon. Between channels, a change in the insulator's conduction edge over the channel's valence edge was 0.68 eV off (root mean square), where 0.5 was allowed and predicting no change gives 0.70. A change of insulator was 0.69 eV off for electrons, against 0.64, and 0.87 for holes, against 0.92. Without silica, both were about twice as far off as predicting no change. Against internal photoemission, the conduction edges of insulators other than silica lay 0.5 eV too low on silicon, on average, and 0.5 eV too high on germanium. Barriers for holes were 0.7 eV too high on average, and Al₂O₃'s and HfO₂'s on silicon 0.9 to 2.3 eV too high. Nine of the alloy channels weren't compared, SiGe among them. The channel's gap, which the barrier for electrons subtracts, is unchecked, as are the density, the permittivity and the bonds.", "properties": {}}, "caveats": ["The potential feels no long-range field, and it sets where the ions near the interface end up, and so the interface's dipole. Melting eight pairs again in r²SCAN moved their mean barriers by up to 0.7 eV, and the standard errors leave that out.", "A stack has a gap if r²SCAN gives it over 0.3 eV at its one k-point. The others are averaged in, and the mean is unsound if they are the majority.", "By our own rule, a cell is partly crystallised if its cations' strongest Bragg peak is over half a perfect crystal's. Glassy ones have 0.15 to 0.4 of it, and some lie between.", "The hybrid's gaps of these glasses can miss those of real films by about 2 eV either way. Silica's is 9.9 eV against a measured 8.9 (Afanas'ev and Stesmans, 2000)."], "percent_of_stacks_with_a_gap": 100.0, "channel_gap_ev": 2.221, "values": {"electron_barrier_ev": 2.66, "hole_barrier_ev": 1.508, "insulator_gap_ev": 6.39, "density_g_cm3": 7.823, "optical_permittivity": 3.777}, "standard_errors_of_sampling": {"electron_barrier_ev": 0.154, "hole_barrier_ev": 0.159, "insulator_gap_ev": 0.086, "density_g_cm3": 0.069, "optical_permittivity": 0.037}, "standard_deviation_between_stacks_ev": 0.469, "with_the_glass_edges_from": {"r2scan": {"electron_barrier_ev": 1.9, "hole_barrier_ev": 0.479}, "hse06": {"electron_barrier_ev": 2.276, "hole_barrier_ev": 1.202}, "dielectric_dependent_pbe0_at_rest": {"electron_barrier_ev": 2.689, "hole_barrier_ev": 1.667}}, "partly_crystallised_but_counted_with_the_rest": {"stacks": "1 of 10", "cells_of_the_glass": "0 of 6"}, "definitions": "The barrier for holes is the channel's valence edge less the insulator's, and that for electrons is the insulator's conduction edge less the channel's. By our own rule, the glass's valence edge passes over one filled level for every 20 anions, which in oxides usually puts it 0.2 to 0.7 eV under the highest, and with nitrogen can put it further. Its conduction edge passes over up to as many empty levels that are spread over fewer than ten atoms.", "run_times": ["r²SCAN and HSE06 on the channel's crystal in our DFT code (8 atoms): 9 s on 16 vCPUs (AMD EPYC).", "melt, quench and vibrations of the glass with PET-MAD, 6 runs (116 atoms): 1,861 to 2,797 s each on 4 vCPUs (AMD EPYC).", "r²SCAN relaxation of the glass in our DFT code, 6 runs (116 atoms): 190 to 754 s each on 16 vCPUs (AMD EPYC, Intel Xeon).", "levels of the glass in our DFT code, once with HSE06 and twice with dielectric-dependent PBE0, 6 runs (116 atoms): 586 to 992 s each on 16 vCPUs (AMD EPYC, Intel Xeon).", "melt and quench of the insulator on the channel with PET-MAD, 10 runs (237 atoms): 567 to 1,120 s each on 16 vCPUs (AMD EPYC, Intel Xeon).", "r²SCAN relaxation of the stack in our DFT code, 10 runs (237 atoms): 98 to 261 s each on 16 vCPUs (AMD EPYC, Intel Xeon)."]}